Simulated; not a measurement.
{"formula": "NaTl4Np3S8", "space_group": "R-3m", "property": "magnetic ground state among collinear orders", "method": {"name": "r²SCAN+rVV10", "program": "dft", "known_error": "On compounds of Ce, Yb and the actinides in our tests, it told rightly whether a magnet has a net moment or is an antiferromagnet in 29 of 41, and gave moments to 30 of 43 that have no magnetic order."}, "notes": ["The moments are spins alone, and a site's is that within a sphere whose radius is about 0.4 of its atom's shortest bond.", "A label such as S1 counts that element's sites, in the structure's order.", "The values with spin–orbit coupling rest on a further run, with no atom moved and the spins started along c. All the others leave it out. A small change in an actinide's spin doesn't show that the coupling matters little.", "The polarisation is averaged over about 0.1 eV.", "A partly filled 5f shell has several states in r²SCAN, and a calculation can end in one that is up to 0.1 eV per atom above the lowest, with another gap and another ranking of the magnetic orders.", "The moments on neptunium are the spins alone, without the orbital moment, which opposes the spin and is usually as large or larger. The real moments on neptunium, and their order, may be quite different, or they may vanish.", "r²SCAN+rVV10 can give a metal moments that are too large, or that the real one lacks, and can choose the wrong order."], "caution": "Some of these results are doubtful; see the notes after them.", "values": {"magnetic_order": "ferromagnetic", "kind_of_order_is_decided_in_this_method": false, "net_moment_μB_per_formula_unit": 10.0, "magnetisation_T": 0.28, "site_moments_μB": {"Np": 3.2, "S1": -0.05, "S2": -0.07}, "spin_polarisation_at_fermi_level_percent": 100, "whole_band_gap_of_the_insulating_spin_eV": 1.84, "with_spin_orbit": {"sizes_of_spin_moments_μB": {"Np": 3.03}, "net_spin_moment_μB_per_formula_unit": 9.58}, "without_it_on_the_same_k_points": {"sizes_of_spin_moments_μB": {"Np": 3.2}, "net_spin_moment_μB_per_formula_unit": 10.0}, "list_of_orders": [{"order": "parallel spins", "energy_meV_per_magnetic_atom": 0}, {"order": "spins opposed in none of the Np–Np pairs at 4.05 Å and all at 7.76 Å", "energy_meV_per_magnetic_atom": 1.5}, {"order": "spins opposed in 1/3 of the Np–Np pairs at 4.05 Å and 1/3 at 7.76 Å", "energy_meV_per_magnetic_atom": 11.5}, {"order": "spins opposed in 1/3 of the Np–Np pairs at 4.05 Å and 1/6 at 7.76 Å", "energy_meV_per_magnetic_atom": 12.8}]}, "structure": {"cell": {"a": 8.099, "c": 22.186}, "sites": [["Na", "3a", 0, 0, 0], ["Tl", "3b", 0, 0, 0.5], ["Tl", "9d", 0.5, 0, 0.5], ["Np", "9e", 0.5, 0, 0], ["S", "6c", 0, 0, 0.2656], ["S", "18h", 0.1586, 0.8414, 0.6002]], "relaxed_in": "r²SCAN+rVV10", "starting_structure": "a calculated one from the Alexandria database"}, "ground_state": {"method": "r²SCAN+rVV10", "program": "dft", "energy_above_hull_meV_per_atom": 38}, "notes_on_the_results": {"notes": ["By their coarse meshes of k-points, the list's energies can be several meV off.", "The magnetic order is undecided, since the lowest states are too close to rank with confidence. One of them has opposed spins and no net moment, and the values are for another.", "This is the lowest state found from six collinear starts. The list's distances and energies, per Np, are from rougher runs with fewer k-points, on the structure relaxed from parallel spins. With the two compared states relaxed and with the full k-points, the best other state (spins opposed in 2/3 of the pairs at 4.05 Å and 1/3 at 7.76 Å) lies 0.8 meV per Np higher. The gap depends on the order: in r²SCAN+rVV10 and on the same k-points, another state, with opposed spins and no net moment, has a gap of 0.27 eV. The list leaves out further states, from +24 up.", "It is a half-metal, with its gap in the minority spin. r²SCAN puts the filled 5f levels of neptunium too high and the empty ones too low, which can close a gap, and then makes its magnetic order and spin polarisation unreliable."]}}